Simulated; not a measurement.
{"formula": "Tl2AgCu2F7", "space_group": "I4/mmm", "property": "orbital make-up of the electronic states", "method": {"name": "r²SCAN+U (U = 3 eV on Cu), with Löwdin's projections of the states", "program": "our DFT code", "known_error": "In our tests on eleven compounds of Cr to Ni, VASP's U, which acts on other orbitals than our DFT code's, gave the d states 1 to 9 points more of the valence edge, in one made the lowest empty state another band's, and moved the d states' centre up by up to 0.4 eV and the anion's p down by up to 0.6 in the five where those were compared, while another choice of orbitals often changes a share by 10 to 60% of itself."}, "notes": ["Our DFT code projects the states on free atoms' orbitals, made orthogonal by Löwdin's method, and our own script averages over energy, so counts and shares are approximate.", "A shell's centre is the mean energy of the middle 80% of its filled states, over all its element's atoms, and its marks are the means around their 10% and 90% points. Its count includes its share of the bonds, so a formally empty shell has one too.", "What a shell has below the lowest energy that is counted, as in the 2s bands of N, O and F, is left out, so its count can be short.", "Energies are from the valence-band top, and states are counted down to −12 eV, or −17 for Tl 6s. A shell may have gaps between its marks, so its centre is a mean and needn't be a level. Weight in a distant band can pull a mark far out, and the centre too.", "The U lowers the filled states of the shell that it acts on and raises the empty ones, so these figures depend on its size.", "The shares of the highest filled and the lowest empty state are means over any states that are degenerate with them. Those within 0.3 eV can differ, since a flatter band nearby can outweigh that state.", "The rest of the states lies in shells that aren't named, such as most elements' outer s, or in no orbital, as between the atoms. Most metals' empty p shells aren't projected on, so their neighbours' counts and shares take in part of that weight.", "These states are calculated without spin–orbit coupling, which would split Tl 6p.", "The remaining notes are on the crystal's structure and ground state.", "In our tests on five chlorides and bromides, the gap in r²SCAN with a U was up to 1.5 eV too narrow. We have tested no fluoride, whose gap may be several eV too narrow.", "r²SCAN+U can choose the wrong magnetic order, or give one to a crystal that really has none.", "Where Cu is beyond divalent, the gap and the moments can be false: r²SCAN with a U gave both to LaCuO₃, whose films are paramagnetic metals (Wang et al., arXiv:2504.07369, 2025)."], "caution": "The crystal's structure or ground state is in some doubt; see the notes after the results.", "structure": {"cell": {"a": 4.143, "c": 20.964}, "sites": [["Tl", "4e", 0, 0, 0.1787], ["Ag", "2a", 0, 0, 0], ["Cu", "4e", 0, 0, 0.4102], ["F", "2b", 0, 0, 0.5], ["F", "4e", 0, 0, 0.3206], ["F", "8g", 0, 0.5, 0.0862]], "relaxed_in": "r²SCAN+U (U = 3 eV on Cu)", "starting_structure": "a calculated one from the Alexandria database"}, "values": {"filled_shells": {"Tl 6s": {"electrons_per_atom": 1.8, "centre_eV": -2.81, "lower_mark_eV": -5.5, "upper_mark_eV": -1.0}, "Tl 6p": {"electrons_per_atom": 0.5, "centre_eV": -3.68, "lower_mark_eV": -5.4, "upper_mark_eV": -1.6}, "Ag 4d": {"electrons_per_atom": 10.0, "centre_eV": -1.01, "lower_mark_eV": -2.2, "upper_mark_eV": -0.7}, "Cu 3d": {"electrons_per_atom": 9.1, "centre_eV": -3.54, "lower_mark_eV": -5.9, "upper_mark_eV": -1.5}, "F 2p": {"electrons_per_atom": 5.7, "centre_eV": -3.58, "lower_mark_eV": -5.6, "upper_mark_eV": -1.7}}, "shares_within_0.3_eV_of_the_valence_band_top_percent": {"Cu 3d": 52, "F 2p": 47, "Ag 4d": 1, "the rest": 1}, "shares_within_0.3_eV_of_the_conduction_band_bottom_percent": {"Cu 3d": 79, "F 2p": 14, "Tl 6p": 2, "the rest": 5}, "shares_of_the_highest_filled_state_percent": {"Cu 3d": 51, "F 2p": 48, "the rest": 1}, "shares_of_the_lowest_empty_state_percent": {"Cu 3d": 79, "F 2p": 10, "Tl 6p": 3, "the rest": 8}}, "ground_state": {"method": "r²SCAN+U", "program": "our DFT code", "energy_above_hull_meV_per_atom": 37, "magnetic_order": "antiferromagnetic"}, "notes_on_the_results": {"notes": ["The remaining notes are on the crystal's structure and ground state.", "The electrons with a U may settle in several states, and this is the lowest that a search found in this cell."]}, "run_times": {"this_property": ["Our DFT code, r²SCAN+U single point with density of states (24 atoms, 5×5×5 k-mesh, 10×10×10 k-mesh for the density of states, spin-polarised): 4.8 min on 16 vCPUs (Intel Xeon)."]}}